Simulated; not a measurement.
{"formula": "MgMn3I8", "space_group": "R-3m", "property": "a calculation that gave no result", "of": {"calculation": "magnetocrystalline anisotropy", "settings": {"functional": "r2SCAN", "self-consistent": false}}, "method": {"name": "magnetocrystalline anisotropy, for the crystal as relaxed in r²SCAN+U+rVV10 (U = 1.7 eV on Mn)", "program": "dft"}, "notes": ["The remaining notes are on the crystal's structure and ground state.", "In our tests on five chlorides and bromides, the gap in r²SCAN with a U was up to 1.5 eV too narrow.", "With spin–orbit coupling a gap in r²SCAN+U+rVV10 is usually too narrow, so it needn't be nearer the real one than the gap without.", "r²SCAN+U+rVV10 can choose the wrong magnetic order, or give one to a crystal that really has none."], "caution": "The crystal's structure or ground state is in some doubt; see the notes after the results.", "structure": {"cell": {"a": 8.292, "c": 20.612}, "sites": [["Mg", "3a", 0, 0, 0], ["Mn", "9e", 0.5, 0, 0], ["I", "6c", 0, 0, 0.2525], ["I", "18h", 0.1666, 0.8334, 0.5857]], "relaxed_in": "r²SCAN+U+rVV10 (U = 1.7 eV on Mn)", "starting_structure": "a calculated one from the Alexandria database"}, "ground_state": {"method": "r²SCAN+U+rVV10", "program": "dft", "energy_above_hull_meV_per_atom": 0, "magnetic_order": "antiferromagnetic"}, "notes_on_the_results": {"notes": ["The anisotropy is not settled, since the spins' response to spin–orbit coupling comes out unstable. An unstable response may be the method's fault, or the calculated collinear order may be no minimum.", "The remaining notes are on the crystal's structure and ground state.", "The crystal's relaxation began in space group C2/m with 12 atoms in the primitive cell, and ended within 0.03 Å of the higher symmetry of space group R-3m.", "The ground state's band edges weren't searched for again with spin–orbit coupling, so its gap with that may be too wide."]}, "run_times": {"this_calculation": ["r²SCAN single point with force-theorem magnetic anisotropy, stopped by an error, 3 runs (24 atoms, 15 k-points, spin-polarised): 2.1 to 6.0 min each on 16 vCPUs (Intel Xeon), summing to 11 min."]}}